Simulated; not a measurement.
{"formula": "Rb2SbB3O8", "space_group": "P2_1/c", "property": "point defect", "of": {"defect": "interstitial H"}, "method": {"name": "r²SCAN supercell at one k-point, searched from several starting structures in PBEsol, corrected for its size, and set against HSE06's band edges", "program": "VASP 6.6.1, with our DFT code for the band edges and the permittivity, and pydefect 0.10.1 for the correction"}, "notes": ["Charges from +1 to −1 were calculated, in a supercell of 112 atoms whose images lie 11.5 Å apart. There, at one mean-value k-point, away from Γ, VASP relaxed eleven defect structures with PBEsol, and then, with r²SCAN, the best at each charge that the defect held. A relaxation stops, often at its first step in the second functional, once it is predicted to gain under 4 meV more in the first or 8 meV in the second, and that gain is counted. One that runs out of steps may have up to 50 meV left. The size correction (after Kumagai and Oba) uses a static permittivity of 6.2 to 7.1 by axis.", "Only its likeliest places were calculated, so a lower one may have been missed. Only the nearest neighbours are listed, so longer bonds may be left out. HSE06 often makes so wide a gap too narrow, by a few tenths of an eV or, in the widest, by over 2 eV, so levels may lie further from one edge or both than is given, and one just inside the true gap may be missed. The edges' error also passes into the formation energies of charged states, and of those with a shallow or localised carrier.", "The remaining notes are on the crystal's structure and ground state.", "The gap in r²SCAN is typically 20 to 30% too narrow, by our tests."], "structure": {"cell": {"a": 5.97, "b": 11.368, "c": 11.376, "beta": 103.67}, "sites": [["Rb", "4e", 0.2103, 0.0995, 0.416], ["Rb", "4e", 0.2504, 0.0977, 0.0175], ["Sb", "4e", 0.3695, 0.6902, 0.7193], ["B", "4e", 0.0989, 0.1666, 0.7073], ["B", "4e", 0.2423, 0.7405, 0.4468], ["B", "4e", 0.3332, 0.5237, 0.2046], ["O", "4e", 0.0155, 0.736, 0.9015], ["O", "4e", 0.0479, 0.6526, 0.7068], ["O", "4e", 0.1507, 0.0499, 0.6631], ["O", "4e", 0.2907, 0.641, 0.1806], ["O", "4e", 0.3094, 0.2276, 0.7701], ["O", "4e", 0.3078, 0.6614, 0.5416], ["O", "4e", 0.4159, 0.7153, 0.8979], ["O", "4e", 0.4506, 0.5175, 0.7403]], "relaxed_in": "r²SCAN", "starting_structure": "a measured one from the Crystallography Open Database"}, "values": {"host_band_gap_eV": 5.67, "stable_charges": [1, -1], "transition_levels": [{"charges": "+1/-1", "above_valence_band_eV": 3.74, "below_conduction_band_eV": 1.93}], "formation_energy_with_fermi_level_at_valence_band_top_eV": {"+1": -2.07, "0": 2.06, "-1": 5.41}, "formation_energy_with_fermi_level_in_mid_gap_eV": 0.76, "growth_for_these_energies": {"favours_the_defect": "most", "chemical_potentials_from_elements_at_0_K_eV": {"H": -0.71}, "in_equilibrium_with": ["H₂ gas at 1000 K and 1 bar"]}, "capture_of_a_carrier": {"charge_before": -1, "captures": "hole", "zero_phonon_line_eV": 3.35, "relaxation_energy_eV": 1.62, "mean_phonon_energy_meV": 57, "huang_rhys_factor": null, "classical_barrier_to_nonradiative_capture_eV": 0.46, "emission_peak_if_radiative_eV": 1.73, "emission_width_at_300_K_eV": 0.8}}, "ground_state": {"method": "r²SCAN", "program": "our DFT code", "energy_above_hull_meV_per_atom": 0, "magnetic_order": "none"}, "notes_on_the_results": {"notes": ["Aligned by the mean electrostatic potential, HSE06's valence-band top lies 0.85 eV below r²SCAN's, and its conduction-band bottom 0.36 eV above r²SCAN's, whose gap is 4.46 eV with the supercell's settings. These values leave out spin–orbit coupling, which hardly changes the ground state's gap. Unless it is said below, a deep level stays put while those edges move, so its depth changes by that edge's shift.", "The level (+1/−1) takes more than one electron at once (negative U), and there the charge 0 lies 0.39 eV higher.", "At a charge of +1, it has 1 O at 0.97 Å. At a charge of −1, it has 1 O at 0.97 Å, and 2 O atoms have moved 0.9 to 1.1 Å off their sites.", "At a charge of −1 the defect can capture a hole from the valence-band top, which frees 3.35 eV. The atoms then move, by 6.7 amu^½ Å in mass-weighted distance, and give 1.62 eV to phonons, so the emission peaks at 1.73 eV. Of that relaxation, 0.33 eV is the correction for the cell's size, mostly for the ions' polarisation beyond it. The motion and its forces are only those within the cell. By the forces that set off that motion, the phonons' mean energy is 57 meV, and so the Huang–Rhys factor is 29. That makes the band 0.71 eV wide at half its height in the cold, and 0.80 eV at 300 K. The two states' parabolas cross 0.46 eV up, which is the classical barrier to capture without light. Any error in HSE06's gap passes into these energies. This capture is at the level (0/−1), 3.35 eV above the valence-band top and 2.32 eV below the conduction-band bottom. That isn't among the levels above, since the state at a charge of 0 misses being stable by 0.39 eV where it comes nearest. In that state, with one unpaired electron and 49% of the atoms' spin on one Sb and one O, it has 1 O at 0.97 Å. Stiff modes rule the phonons' mean energy, and far softer ones the atoms' motion, so that Huang–Rhys factor can't be trusted. The hole is taken from its band's edge, though by this method it first traps itself in this crystal, by 1.07 eV, which would lower the zero-phonon line by as much. In our tests in GaN, this method's emission peaks were 0.15 to 0.9 eV too low.", "In r²SCAN the lowest state at a charge of −1 came from the proton's own structure, and lies 0.02 eV below the best from the other starting structures. From +1 to that state the H stays bonded to O, and one Sb–O bond lengthens from 1.97 to 2.89 Å.", "H is bonded at −1 as it is at +1, so it isn't a hydride there, and the two electrons are on the host.", "H₂ is taken as no richer than at 1000 K and 1 bar, and all else is at 0 K. Steam and hydrogen's other gaseous compounds are counted only as solids at 0 K, so in a crystal that hydrogen reduces easily the true formation energy is higher. With the Fermi level less than 2.07 eV above the valence-band top, or less than 0.26 eV below the conduction-band bottom, its energy is below zero, so it would form until it had pushed the Fermi level back."], "on_the_method": {"known_error": "This sort of defect wasn't checked systematically, but donors' levels deeper than 0.1 eV were 0.4 eV from measured ones on average, and anion vacancies' 0.6 eV; formation energies were 0.5 eV off for Schottky and Frenkel pairs, nearly all in halides, and a like calculation of neutral oxygen vacancies was 0.8 eV off."}}, "run_times": {"this_property": ["Our DFT code, r²SCAN single point (56 atoms, 16 k-points): 12 s on 16 vCPUs (Intel Xeon).", "Our DFT code, HSE06 single point with band energies (56 atoms, 8 k-points, bands at 1 k-point): 4.4 min on 32 vCPUs (Intel Xeon).", "Our DFT code, r²SCAN single point with band energies (56 atoms, 36 k-points, bands at 4 k-points): 16 s on 16 vCPUs (Intel Xeon).", "Our DFT code, r²SCAN DFPT Γ-point phonons, permittivity and Born charges with their ground state (56 atoms, 16 k-points, further k-points of its own for the field's response): 2.1 min on 16 vCPUs (AMD EPYC).", "pydefect, finite-size charge corrections, 13 runs: 2 to 4 s each on 4 vCPUs, summing to 37 s.", "Its runs, timed or not, include those on the perfect crystal, and any on an element, but not those behind its hull of competing phases."]}}